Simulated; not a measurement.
{"film": "Mo", "face": "Mo(321)", "precursor": "MoO2I2", "co_reactants": ["HCOOH"], "about": "A calculated cycle of thermal atomic layer deposition (ALD), in growth on one face of the film itself, so it says nothing of nucleation on another material. Its values are calculated, and use a measurement only where they say so. The precursor and the process may never have been tried, and volatility wasn't calculated. * marks an adsorbed species, (g) a gas and (s) a solid. Formulas show which atoms are joined, and no multiple bonds.", "caveat": "In rev-vdW-DF2's tests of this slab with Cl, CO and an adatom, a finer k-mesh than the energies' moved an energy of adsorption by up to 0.02 eV (0.9%), a wider cell (where the site was the same) by 0.010 eV (0.5%), and more held layers by 0.007 eV (0.4%), where the percentages are of those energies' mean size.", "series": ["Thermal ALD on Mo(321) with HCOOH, in which the metal's precursor changes", "Thermal ALD on Mo(321) from MoO2I2, in which the co-reactant changes", "Thermal ALD from MoO2I2 and HCOOH, in which the film or its face changes"], "conditions": "MoO2I2 at 10 Pa for 2 s, then HCOOH at 100 Pa for 10 s, each followed by 5 s in vacuum.", "method": {"slab": "The slab was cut from the crystal at rev-vdW-DF2's lattice (a = 3.149 Å), and is 8.2 Å thick, with its lowest 45% of atoms held. It has narrow (110) terraces, between close-packed steps.", "dft": "Plane-wave PAW DFT in our DFT code. Each adsorbed fragment and each step was calculated alone on a slab about 11 to 14 Å wide. Learned potentials proposed poses and paths, and rev-vdW-DF2 gave the structures and the adsorbates' harmonic vibrations. r²SCAN+rVV10, optB88-vdW and RPBE are single points on those. optB88-vdW is close kin to rev-vdW-DF2, so their agreement shows little. RPBE has no dispersion, and can leave a molecule unbound on those structures, which acts as a false barrier to its landing, so its kinetics means little for bulky precursors.", "network": "The steps were listed by rule: the loss of each ligand, the scissions of small fragments, chosen transfers of H and of ligands, and the ways to volatile products. A step outside that list may be faster. A metal complex or silane that any of our cycles doses is taken only in the pose in which it lands, even where a step makes it on the face. Some have a form that is lower by 0.2 to about 2 eV, so such a step can be far too slow. No step here joins C* to C2*, which can matter. ", "rates": "Harmonic transition-state theory, on the adsorbates' own modes less a saddle's lowest, with those under 50 cm⁻¹ raised to that, and ideal gases with their full entropy. There's no tunnelling, and equivalent paths count once. Diffusion and a molecule's landing in its adsorbed state are assumed to have no barrier. An atom joins or leaves a solid, with no barrier, as a bare adatom. On a flat face a lone one usually lies well above the solid, so the last ligand may leave more easily at a real step or island. A metal atom can also do so with one of the face's O, as at a kink, and in a further run with one halogen. Either can give etching, which may or may not be real. Where DFT's layers of a compound film's own elements, or of Al or Zn, gather into islands, atoms also pass straight between those and the solids, which can speed etching as well as growth, though a step's values are a lone adatom's. Other atoms first have to leave theirs.", "simulation": "Our own mean-field rate equations, with 15 sites a nm² and nothing fitted to measurements, ran from the clean face for up to 100 cycles. Residues can go on building up for thousands, so even a growth that isn't marked as still changing may later fall, or stop. By-products never return, one with a metal, Si or B but no C or H leaves no faster than its vapour pressure in that functional allows (where it isn't also a reactant, and the calculated solids and 100 Pa of O2 can make it up; RPBE's is often many powers of ten above the others', and can give false etching), and the face keeps its structure. In a cycle, residues stay on top and block the face, and a solid that their chemical potentials favour is only noted. The precursor was also run by itself, on the steps that all its cycles on this face share, and once more with its metal's carbides, nitrides, oxides and phosphides free to grow and one atomic layer of the film within reach. Any carbon of its own can also become graphite, with no barrier, in a third such run, and in no other. In those three its own O, and its N except on a nitride, are crowded as its other fragments are. No other solid has a surface of its own, so the model can miss the growth of an oxide that ends a real window. The cycles ended sooner only where they repeated exactly, or were very slow to integrate. Any others are marked as still changing if their deposit varied by over 5% plus 0.005 atoms a nm² in the last 30, unless they swing. A swing's mean can depend on the time steps. Bare foreign adatoms that are under 1e-20 a site name no solid, unless the face also holds islands of them, or bare carbon chains. A gas whose solids weren't calculated is assumed to have another halide's vapour pressure: MoOI4 takes MoOBr4's. In rev-vdW-DF2 at 300 °C, 37 pairs of one metal's like chlorides, bromides and iodides, of which at least one was under 100 Pa, differed by a mean 0.8 powers of ten (6% of the free energy of vaporisation), and Mo's and Rh's fluorides by up to 4.", "crowding": "A fragment's binding weakens as in DFT's layers of it, or of one with the same two or more atoms other than H, and steeply beyond the densest, which a small cell can make too sharp for a large ligand. Any other, and NH3, is raised by the layer's spreading pressure times its van der Waals footprint, and if it's volatile by at most its binding. Any attraction in DFT's layers is left out, unless single atoms gather into islands. A gas with a calculated vapour pressure counts as volatile above 1e-4 Pa, a sharp switch that can itself start or stop the growth. Only this cycle's own layers lend their curves, so another cycle on this face may crowd the same fragment differently. A molecule that may lie on top of the layer takes almost no room, so one that evaporates slowly can pile up past a layer. A metal complex's saddle is raised as its reactants are, and any other by the mean of its two sides. There are no hydrogen bonds between unlike species, so NH3 and H2O are hindered too much. In 5678 of our rev-vdW-DF2 calculations of a fragment or a saddle in a layer of another, made after this rule was chosen, the mean rise was 0.52 eV, and 0.80 eV by this rule, whose mean error was 0.50 eV (77% of the rises' mean size). 40% of those layers were of O, CO, Cl or F, and 75% on pure metals. A full layer can jam, since a step's products need their whole size in it, which can give a false lack of growth. Growth can be very sensitive to those sizes: making one residue 7% smaller cut one cycle's a hundredfold, and giving fragments that differ only in H their own sizes, in place of one, moved some onsets by over 200 K, in several functionals alike. The model also assumes that H crowds only H, that bare metal atoms crowd only each other, that a co-reactant's own O, N, halogen, Si, B, Al or Zn species crowd only each other (but for O beside a halide or oxide precursor), and that all the rest crowd each other. In DFT's layers those groups do crowd each other. The assumption stands in for a real layer's defects and for reactions on top of it, so the groups' amounts can add up to more than a real face holds. One further run has a single group."}, "checks_against_measurements": ["This model missed our pass mark against published processes (70% of each outcome right, and temperatures within 50 K, better than guessing their median and 75% in order). So did an earlier version, whose cases guided its changes. It ran at its own doses, on flat faces, and is fitted to no case, but wasn't built blind to any. Growth counted, self-limited or not, at any temperature that the paper tried, unless one foreign solid stayed favoured. The figures are rev-vdW-DF2's. Its new cases are too few for a pass. Of 6 processes that grew the metal, it grew it in 3, but all of those are just old cases with one more dose. In 6 that grew an oxide or a nitride, it grew no metal, but nothing else either. For 7 precursors, its temperatures of decomposition were a mean 219 K from the published ones (42% of the absolute temperature; +162 K with its sign), or 120 K (23%; +40 K) if their carbon can become graphite, against 85 K for guessing their median. Many of the published ones are only upper bounds, and one is disputed. On the old cases, which are no test of the changes, it grew the metal in 19 of the 24 that did (RPBE in 4, and rev-vdW-DF2 in 2 if every adsorbate crowds every other), and wrongly in 3 of the 11 that didn't. It was off by 78 K (16%; +58 K) in 18 lowest reported temperatures of growth, against 47 K for guessing, and by 267 K (50%; +255 K) in 8 of decomposition, or 126 K (24%; +37 K) with graphite, against 86 K. Temperatures outside 50 to 650 °C count as those ends, and without graphite 9 of the 15 precursors didn't decompose below 650 °C. Most of the processes that grew the metal burn the ligands of Ru, Rh or Ir, and none confirms the model's growth from a chloride, or of a silicide or an aluminide.", "Against the tabulated enthalpies of 26 whole reactions of 12 precursors (halides, carbonyls and RuO₄), for each molecule of precursor, the mean absolute error was 1.57 eV (47% of the mean size) in rev-vdW-DF2, 1.59 (47%) in r²SCAN+rVV10, 1.94 (57%) in optB88-vdW and 1.76 (52%) in RPBE. Every one was too far uphill in every method, so the methods' spread doesn't show this error. VASP repeated three of them in all but RPBE, and was a further 0.05 to 0.36 eV uphill (2% to 13% of the error). In rev-vdW-DF2, 93 differences between them of over 0.3 eV (5.1 on average) were 15% off, and 95% had the right sign. So rev-vdW-DF2 missed our pass mark (0.5 eV and 15%). For 3 that burn two precursors' ligands, the mean absolute error was 5.53 eV (8.9% of the mean size) in rev-vdW-DF2, 4.46 (7.1%) in r²SCAN+rVV10, 5.67 (9.1%) in optB88-vdW and 4.88 (7.8%) in RPBE. So rev-vdW-DF2 missed our pass mark (the same).", "Against 15 barriers of small molecules on Ru, Rh, Ir and NiAl, derived from measurements (three are those of functionals that match molecular beams, one of them RPBE), the mean absolute error was 0.41 eV (46% of the mean size) in rev-vdW-DF2, 0.50 (55%) in r²SCAN+rVV10, 0.35 (39%) in optB88-vdW and 0.16 (18%) in RPBE. On average rev-vdW-DF2 put the 7 from the gas 0.56 eV (77%) too low, the 5 splittings on the surface 0.29 eV (31%) too low and the 3 recombinations 0.28 eV (22%) too high. In rev-vdW-DF2, 29 differences between them of over 0.2 eV (0.87 on average) were 58% off, and 86% had the right sign. So rev-vdW-DF2 missed our pass mark (0.2 eV and 25%, with differences under 50% off and 85% right in sign). RPBE met it. Trends between faces are barely tested. No measured case had a halogen, a precursor or a large ligand, or was on Mo or a silicide.", "Against 9 binding energies of H, O and small molecules on Ru, Rh and Ir, derived from measurements, the mean absolute error was 0.33 eV (29% of the mean size) in rev-vdW-DF2, 0.49 (43%) in r²SCAN+rVV10, 0.33 (29%) in optB88-vdW and 0.29 (25%) in RPBE. In rev-vdW-DF2, all of them were too strong. RPBE's error is mostly that of NH₃ and two alkanes, which it binds too weakly or not at all. In rev-vdW-DF2, 7 differences between them of over 0.2 eV (0.61 on average) were 25% off, and 100% had the right sign. So rev-vdW-DF2 missed our pass mark (0.2 eV and 25%, with differences under 50% off and 85% right in sign). Trends between faces are barely tested. No measured case had a halogen, a precursor or a large ligand, or was on Mo or a compound."], "this_network": {"fragments": 59, "steps": {"with a saddle": 111, "with no saddle on their lowest proposed path": 4, "with an estimated top": 5, "dropped, since a fragment of theirs falls apart by itself": 1}, "layers": 12}, "how_steps_are_given": "Each functional's list is the reaction energy and the barrier (electronic, in eV), and log10 of the rate constant per second at 200, 300 and 400 °C. All are for the bare face, and count from reactants that lie apart, so crowding changes them. A rate is the constant times each reactant's coverage, and a landing's is for one site at its dose's pressure. The bonds and the prefactor are rev-vdW-DF2's, and the prefactor goes with the electronic barrier at 300 °C. The lists of fastest steps rank only scissions, chosen transfers and desorption, and not additions or most other reverse steps, which may be faster.", "cycle": {"simulation": "rev-vdW-DF2's at 400 °C", "outcome": "no growth of Mo, with solid MoO2 favoured", "route": "A closed route for one unit of film, which doesn't run at any useful rate. It's pieced together from the commonest steps in any of that simulation's cycles, with a preference for taking up a co-reactant and for ordinary by-products.", "net": {"reaction": "MoO2I2(g) + 3 HCOOH(g) → Mo(s) + 3 CO2(g) + 2 H2O(g) + 2 HI(g)", "electronic energy, and free energy at 200, 300 and 400 °C with each gas at 1 bar, in eV": {"rev-vdW-DF2": [0.62, -1.36, -1.72, -2.08], "r²SCAN+rVV10": [0.62, -1.36, -1.72, -2.08], "optB88-vdW": [0.81, -1.17, -1.53, -1.89], "RPBE": [0.47, -1.51, -1.87, -2.23]}, "agreement": "The functionals agree on the sign at 300 °C, where they differ by up to 0.34 eV, or 20% of its mean size.", "by_other_methods": {"about": "Enthalpy at 298 K, partly from measurement. The gases and the solid's free atoms are in each method, in Gaussians, with rev-vdW-DF2's vibrations. The atoms condense by their elements' measured enthalpies of sublimation (CRC Handbook, 2000), and a compound forms from its elements in rev-vdW-DF2. It has no spin–orbit coupling, whose lowering of a heavy atom would put deposition further downhill. No rate or simulation uses it. Against the tabulated enthalpies of 12 reductions of gaseous halides and oxides by H₂, the mean absolute error was 0.46 eV (20% of the mean size) in ωB97M-V, 0.55 (23%) in ωB97M(2) and 0.35 (15%) in CCSD(T). So ωB97M-V missed our pass mark (0.5 eV and 15%). On the 26 reactions by which the slabs' methods were checked, the mean absolute error was 0.72 eV (21% of the mean size) in ωB97M-V, 0.85 (25%) in ωB97M(2) and 0.32 (9.4%) in CCSD(T). On the 3 that burn ligands, the mean absolute error was 1.68 eV (2.7% of the mean size) in ωB97M-V, 1.68 (2.7%) in ωB97M(2) and 0.32 (2.1%) in CCSD(T) (on the 1 that gave a value). No scored case had Rh or Ir.", "enthalpy_at_25_°C_eV": {"CCSD(T)": -0.92, "ωB97M-V": -1.47, "ωB97M(2)": -0.45}}}, "doses": [{"dose": "MoO2I2", "sum": "MoO2I2(g) + 2 H* → Mo(s) + 2 HI(g) + 2 O*", "steps": [{"step": "MoO2I2(g) → MoO2I2*", "rev-vdW-DF2": [-7.06, 0.0, 3.6, 3.6, 3.5], "r²SCAN+rVV10": [-7.81, 0.0, 3.6, 3.6, 3.5], "optB88-vdW": [-6.9, 0.0, 3.6, 3.6, 3.5], "RPBE": [-4.81, 0.0, 3.6, 3.6, 3.5]}, {"step": "MoO2I2* → MoOI2* + O*", "note": "In DFT further bonds parted beyond its top.", "rev-vdW-DF2": [-0.68, 0.19, 10.5, 10.8, 11.1], "r²SCAN+rVV10": [-0.75, 0.18, 10.6, 11.0, 11.2], "optB88-vdW": [-0.67, 0.15, 10.9, 11.2, 11.4], "RPBE": [-0.84, 0.09, 11.6, 11.8, 11.9], "bonds_at_the_saddle": "Mo–O 2.37 Å", "log10_prefactor": 12.5}, {"step": "MoOI2* → MoOI* + I*", "rev-vdW-DF2": [-0.28, 0.06, 11.4, 11.5, 11.6], "r²SCAN+rVV10": [-0.34, 0.05, 11.5, 11.6, 11.7], "optB88-vdW": [-0.3, 0.04, 11.6, 11.7, 11.7], "RPBE": [-0.4, 0.01, 11.9, 11.9, 12.0], "bonds_at_the_saddle": "Mo–I 4.05 Å", "log10_prefactor": 12.0}, {"step": "MoOI* → MoO* + I*", "rev-vdW-DF2": [-0.04, 0.11, 10.7, 11.0, 11.1], "r²SCAN+rVV10": [-0.05, 0.14, 10.5, 10.7, 10.9], "optB88-vdW": [-0.04, 0.08, 11.0, 11.2, 11.3], "RPBE": [-0.08, 0.06, 11.3, 11.4, 11.5], "bonds_at_the_saddle": "Mo–I 4.13 Å", "log10_prefactor": 11.9}, {"step": "MoO* → Mo(s) + O*, as at a kink, with no saddle by assumption", "reaction_energy_eV": {"rev-vdW-DF2": -0.34, "r²SCAN+rVV10": -0.37, "optB88-vdW": -0.3, "RPBE": -0.28}}, {"step": "H* + O* → OH*", "times": "2", "rev-vdW-DF2": [0.78, 1.6, -3.4, -0.5, 1.6], "r²SCAN+rVV10": [0.85, 1.74, -5.0, -1.8, 0.5], "optB88-vdW": [0.78, 1.66, -4.1, -1.1, 1.1], "RPBE": [0.66, 1.68, -4.3, -1.2, 1.0], "bonds_at_the_saddle": "O–H 1.29 Å", "log10_prefactor": 13.6}, {"step": "OH* + I* → HI* + O*", "times": "2", "rev-vdW-DF2": [1.69, 1.73, -4.3, -1.3, 0.8], "r²SCAN+rVV10": [1.9, 1.97, -6.9, -3.5, -1.1], "optB88-vdW": [1.69, 1.73, -4.3, -1.4, 0.7], "RPBE": [1.79, 1.88, -5.9, -2.7, -0.4], "bonds_at_the_saddle": "I–H 1.72 Å, H–O 1.90 Å", "log10_prefactor": 13.8}, {"step": "HI* → HI(g)", "times": "2", "rev-vdW-DF2": [0.97, 0.97, 5.2, 6.8, 8.0], "r²SCAN+rVV10": [1.07, 1.07, 4.1, 5.9, 7.2], "optB88-vdW": [0.96, 0.96, 5.3, 7.0, 8.1], "RPBE": [0.42, 0.42, 11.0, 11.7, 12.1], "log10_prefactor": 15.4}]}, {"dose": "HCOOH", "sum": "3 HCOOH(g) + 2 O* → 3 CO2(g) + 2 H2O(g) + 2 H*", "steps": [{"step": "HCOOH(g) → HCOOH*", "times": "3", "rev-vdW-DF2": [-1.76, 0.0, 5.1, 5.0, 5.0], "r²SCAN+rVV10": [-2.05, 0.0, 5.1, 5.0, 5.0], "optB88-vdW": [-1.76, 0.0, 5.1, 5.0, 5.0], "RPBE": [-1.07, 0.0, 5.1, 5.0, 5.0]}, {"step": "HCOOH* + O* → HCOO* + OH*", "times": "3", "rev-vdW-DF2": [-0.62, 0.16, 11.6, 11.7, 11.7], "r²SCAN+rVV10": [-0.64, 0.24, 10.7, 10.9, 11.1], "optB88-vdW": [-0.71, 0.17, 11.4, 11.6, 11.6], "RPBE": [-0.82, 0.4, 9.0, 9.6, 9.9], "bonds_at_the_saddle": "O–H 1.26 Å, H–O 1.20 Å", "log10_prefactor": 13.1}, {"step": "HCOO* → CO2* + H*", "times": "3", "rev-vdW-DF2": [-0.43, 0.77, 6.3, 7.4, 8.2], "r²SCAN+rVV10": [-0.53, 0.75, 6.5, 7.6, 8.3], "optB88-vdW": [-0.34, 0.89, 5.0, 6.4, 7.3], "RPBE": [-0.02, 1.21, 1.6, 3.6, 4.9], "bonds_at_the_saddle": "C–H 1.56 Å", "log10_prefactor": 14.2}, {"step": "CO2* → CO2(g)", "times": "3", "rev-vdW-DF2": [2.07, 2.07, -5.6, -1.8, 0.9], "r²SCAN+rVV10": [2.34, 2.34, -8.4, -4.1, -1.1], "optB88-vdW": [2.05, 2.05, -5.3, -1.5, 1.1], "RPBE": [1.08, 1.08, 5.0, 7.0, 8.3], "log10_prefactor": 16.5}, {"step": "2 OH* → H2O* + O*", "times": "2", "note": "Its lowest proposed path had no saddle. Any further barrier is the height of a pose on that path over the lowest one.", "rev-vdW-DF2": [0.94, 0.94, 3.2, 4.7, 5.8], "r²SCAN+rVV10": [1.05, 1.05, 2.0, 3.7, 4.9], "optB88-vdW": [0.99, 0.99, 2.7, 4.3, 5.4], "RPBE": [1.0, 1.23, -0.4, 1.7, 3.2], "log10_prefactor": 13.0}, {"step": "H2O* → H2O(g)", "times": "2", "rev-vdW-DF2": [0.85, 0.85, 6.8, 8.2, 9.1], "r²SCAN+rVV10": [0.98, 0.98, 5.4, 7.1, 8.2], "optB88-vdW": [0.85, 0.85, 6.8, 8.2, 9.2], "RPBE": [0.47, 0.47, 10.8, 11.5, 12.0], "log10_prefactor": 15.7}, {"step": "H* + O* → OH*", "values": "as above"}]}]}, "competing_reactions": {"fastest_steps_of_each_reactant_and_ligand": {"MoO2I2*": [{"step": "MoO2I2* → MoO2I* + I*, with no saddle by assumption", "note": "Many starts of MoO2I2* fell apart as they relaxed on the learned potential PET-MAD, so the simulation lets it split and rejoin with no saddle, beside any path that has one. DFT didn't test that.", "reaction_energy_eV": {"rev-vdW-DF2": -0.19, "r²SCAN+rVV10": -0.22, "optB88-vdW": -0.2, "RPBE": -0.24}}, {"step": "MoO2I2* → MoO2I* + I*", "rev-vdW-DF2": [-0.19, 0.19, 10.7, 11.1, 11.3], "r²SCAN+rVV10": [-0.22, 0.18, 10.9, 11.2, 11.4], "optB88-vdW": [-0.2, 0.2, 10.6, 11.0, 11.3], "RPBE": [-0.24, 0.15, 11.2, 11.4, 11.6], "bonds_at_the_saddle": "Mo–I 3.27 Å", "log10_prefactor": 12.8}, {"step": "MoO2I2* → MoOI2* + O*", "values": "as above"}, {"step": "MoO2I2* → MoO2I2(g)", "rev-vdW-DF2": [7.06, 7.06, -56.3, -43.4, -34.3], "r²SCAN+rVV10": [7.81, 7.81, -64.3, -50.0, -39.9], "optB88-vdW": [6.9, 6.9, -54.6, -41.9, -33.0], "RPBE": [4.81, 4.81, -32.3, -23.5, -17.4], "log10_prefactor": 18.7}], "HCOOH*": [{"step": "HCOOH* + O* → HCOO* + OH*", "values": "as above"}, {"step": "HCOOH* → HCO* + OH*", "rev-vdW-DF2": [-1.83, 0.24, 10.8, 11.1, 11.4], "r²SCAN+rVV10": [-1.98, 0.25, 10.7, 11.0, 11.3], "optB88-vdW": [-1.85, 0.22, 11.0, 11.3, 11.6], "RPBE": [-1.63, 0.52, 7.7, 8.6, 9.3], "bonds_at_the_saddle": "C–O 1.73 Å", "log10_prefactor": 13.2}, {"step": "HCOOH* → COOH* + H*", "rev-vdW-DF2": [-0.6, 0.31, 10.7, 11.1, 11.4], "r²SCAN+rVV10": [-0.69, 0.3, 10.9, 11.2, 11.5], "optB88-vdW": [-0.58, 0.37, 10.1, 10.6, 10.9], "RPBE": [-0.54, 0.45, 9.2, 9.9, 10.3], "bonds_at_the_saddle": "C–H 1.41 Å", "log10_prefactor": 13.8}, {"step": "HCOOH* → HCOOH(g)", "rev-vdW-DF2": [1.76, 1.76, -1.1, 2.1, 4.2], "r²SCAN+rVV10": [2.05, 2.05, -4.2, -0.5, 2.1], "optB88-vdW": [1.76, 1.76, -1.1, 2.1, 4.2], "RPBE": [1.07, 1.07, 6.3, 8.2, 9.5], "log10_prefactor": 17.5}]}, "the_precursor_alone": {"about": "One dose and purge of the precursor on the clean face at 400 °C, in rev-vdW-DF2's simulation.", "gases_given_off_less_taken_up_per_nm2": {"MoO2I2(g)": -10, "MoOI3(g)": 5.5, "I2(g)": 2.0, "MoI4(g)": 0.052, "I(g)": 0.015}, "left_on_each_nm2": {"O*": 15}, "doubt": "For its gases to leave at 400 °C, the model's crowding has to weaken their binding: MoOI3's by at least 4.7 eV and I2's by at least 3.1 eV. On a real face they may stay, or react in another way.", "one_of_its_routes": "MoO2I2(g) → 1/3 Mo(s) + 2/3 MoOI3(g) + 4/3 O*", "steps": [{"step": "MoO2I2(g) → MoO2I2*", "values": "as above"}, {"step": "MoO2I2* → MoOI2* + O*", "times": "2/3", "values": "as above"}, {"step": "MoO2I2* → MoO2I* + I*, with no saddle by assumption", "times": "1/3", "values": "as above"}, {"step": "MoO2I* → MoO2* + I*", "times": "1/3", "rev-vdW-DF2": [-0.94, 0.13, 10.8, 11.1, 11.2], "r²SCAN+rVV10": [-0.99, 0.1, 11.1, 11.3, 11.4], "optB88-vdW": [-0.94, 0.13, 10.8, 11.1, 11.2], "RPBE": [-1.11, 0.1, 11.2, 11.3, 11.5], "bonds_at_the_saddle": "Mo–I 3.26 Å", "log10_prefactor": 12.2}, {"step": "MoOI2* + I* → MoOI3*", "times": "2/3", "rev-vdW-DF2": [0.93, 0.96, 1.7, 3.5, 4.8], "r²SCAN+rVV10": [1.02, 1.04, 0.8, 2.8, 4.1], "optB88-vdW": [0.85, 0.9, 2.4, 4.0, 5.2], "RPBE": [1.04, 1.08, 0.5, 2.5, 3.9], "bonds_at_the_saddle": "Mo–I 3.24 Å", "log10_prefactor": 12.0}, {"step": "MoOI3* → MoOI3(g)", "times": "2/3", "rev-vdW-DF2": [7.51, 7.51, -59.8, -46.0, -36.4], "r²SCAN+rVV10": [8.11, 8.11, -66.3, -51.4, -40.9], "optB88-vdW": [7.34, 7.34, -58.0, -44.6, -35.1], "RPBE": [5.24, 5.24, -35.6, -26.1, -19.4], "log10_prefactor": 20.0}, {"step": "MoO2* → MoO* + O*", "times": "1/3", "rev-vdW-DF2": [0.12, 0.96, 3.1, 4.9, 6.2], "r²SCAN+rVV10": [0.07, 0.96, 3.2, 4.9, 6.2], "optB88-vdW": [0.12, 0.91, 3.6, 5.3, 6.5], "RPBE": [0.03, 0.9, 3.7, 5.4, 6.6], "bonds_at_the_saddle": "Mo–O 2.34 Å", "log10_prefactor": 13.3}, {"step": "MoO* → Mo(s) + O*, as at a kink, with no saddle by assumption", "times": "1/3", "values": "as above"}]}, "by_thermodynamics": {"about": "Each reactant's most favourable overall reaction by itself or with the film, whatever its rate, among the calculated solids and this network's gases, by rev-vdW-DF2's free energy at 300 °C.", "MoO2I2": {"reaction": "Mo(s) + MoO2I2(g) → MoI2(s) + MoO2(s)", "electronic energy, and free energy at 200, 300 and 400 °C with each gas at 1 bar, in eV": {"rev-vdW-DF2": [-2.69, -1.48, -1.24, -1.01], "r²SCAN+rVV10": [-3.13, -1.92, -1.68, -1.45], "optB88-vdW": [-2.95, -1.74, -1.5, -1.27], "RPBE": [-0.73, 0.47, 0.71, 0.95]}, "agreement": "The functionals disagree on the sign at 300 °C, where they differ by up to 2.39 eV, or 186% of its mean size."}, "HCOOH": {"reaction": "3 Mo(s) + HCOOH(g) → Mo2C(s) + MoO2(s) + H2(g)", "electronic energy, and free energy at 200, 300 and 400 °C with each gas at 1 bar, in eV": {"rev-vdW-DF2": [-2.92, -2.76, -2.68, -2.61], "r²SCAN+rVV10": [-3.05, -2.89, -2.81, -2.74], "optB88-vdW": [-3.18, -3.03, -2.95, -2.87], "RPBE": [-1.71, -1.56, -1.48, -1.4]}, "agreement": "The functionals agree on the sign at 300 °C, where they differ by up to 1.47 eV, or 59% of its mean size."}}, "decomposition_in_the_gas": {"method": "Single points in Gaussian bases in our DFT code, on PBE0-D3(BJ) structures, for the single steps that a search with the learned potential OrbMol-v2 found likeliest. Saddles have transition-state theory's rates, and bonds that break without one a ceiling, from rejoining at every collision. The rates are for 10 Pa of the vapour in 100 Pa of N2, and are forward ones alone, so less is lost where the products rejoin. Surfaces, chains and routes of several steps aren't counted, and can be far faster. Against 5 measured rates of silanes' and aluminium alkyls' eliminations at high pressure, the rates were off by a mean factor of 18.1 in ωB97M-V, 19.8 in PBE0-D3(BJ) and 86.0 in r²SCAN-D4. As free-energy barriers, in ωB97M-V, 8 differences between them of over 0.2 eV (0.68 on average) were 29% off, and 100% had the right sign. So ωB97M-V missed our pass mark (tenfold, with differences under 50% off and 85% right in sign). No transition metal's rate was checked, nor the slowing at low pressure. These rates aren't in the simulation.", "MoO2I2": {"fastest_at_400_°C": "MoO2I2 → MoO2I + I", "log10 of a ceiling on the calculated channels' forward rate per second at 200, 300 and 400 °C": {"ωB97M-V": [-12.8, -8.4, -5.3], "PBE0-D3(BJ)": [-15.4, -10.5, -7.0], "r²SCAN-D4": [-16.6, -11.4, -7.8], "ωB97M(2)": [-16.1, -11.0, -7.5], "CCSD(T)": [-15.3, -10.3, -6.9]}}, "HCOOH": {"fastest_at_400_°C": "HCOOH → H2O + CO", "log10 of the calculated channels' forward rate per second at 200, 300 and 400 °C": {"ωB97M-V": [-18.4, -13.1, -9.4], "PBE0-D3(BJ)": [-18.0, -12.8, -9.1], "r²SCAN-D4": [-16.7, -11.7, -8.2], "ωB97M(2)": [-18.3, -13.0, -9.3], "CCSD(T)": [-18.4, -13.1, -9.3]}}}}, "simulated_growth": {"about": "Simulated every 25 °C. Growth is the metal's atoms a nm² in the last cycle, and counts from 0.15. It's unlimited, as in chemical vapour deposition, if it's over 30 or if a dose of the precursor by itself still deposits over a quarter as much after 200 to 1,900 s of it, on the shared steps, which lack any traps or routes that this cycle's add. That deposit may then still be changing, by tenfold or more. What one reactant deposits otherwise is named at about that share, and etching is a net loss of the metal. Such rates assume an endless supply of gas. Self-limited growth needn't be saturated, since the cycle may clear the residues that stop a reactant by itself. A window is where growth is self-limited, the metal's share of the deposit is within 9 at.% of the film's, the precursor doesn't go on depositing with its residues, and no foreign solid is named. One is named only if it's favoured at the end of every dose (in unlimited growth, of the precursor's), among the elements and the incomplete set of compounds, nearly all binary, that were calculated. The face also has to hold over one atom a nm² of each of its foreign elements, even if only in whole ligands, so a solid may be favoured within a window too. Of several, the one that gains most for each of its atoms is named, though another may be more stable. All four functionals put every checked deposition from a halide, a carbonyl or RuO4 too far uphill, by about half of its enthalpy's mean size, so a lack of growth, or etching, may be false even where they agree.", "doubt": "In the model all sites are alike, and each fragment and top has the best place that was found, so on this face every site can act as the step's edge, and the terraces have no paths of their own. MoO3 leaves as fast as its vapour pressure in the model allows at 650 °C in rev-vdW-DF2. That rate is an upper bound, and the pressure can be several powers of ten off, so any etching, onset or end of growth there is unsure. In rev-vdW-DF2 MoO2I2's dose is over 10,000 times its vapour pressure at 50 to 75 °C, so it would probably just condense there. The model doesn't let it, so any growth there may be false. Near or below the simulated amounts of O*, DFT's layers rebuild the face or react, so their saturation is unsure, and a real face may go on reacting.", "rev-vdW-DF2": {"outcomes": {"50 to 225 °C": "no growth of Mo, with solid MoO2 favoured", "250 to 325 °C": "no growth of Mo, with solid MoO2 favoured; the precursor by itself deposits more if its residues can form MoO2", "350 to 650 °C": "no growth of Mo, with solid MoO2 favoured"}, "°C": [100, 150, 200, 250, 300, 350, 400], "Mo in a cycle": [0, 0, 0.023, 0, 0, 0, 0], "Mo from the precursor alone": [0, 0, 0.023, 0.027, 0, 0, 0], "the same if its residues can form solids": [0, 0, 0.024, 0.36, 1.1, 0.02, 0], "still_changing_in_the_last_cycle": "200 °C", "earlier_cycles_that_did_grow_where_the_last_doesn't,_if_ten_or_more": {"225 °C": 16}, "at_400_°C_where_the_cycles_give_no_growth": {"left_on_each_nm2": {"O*": 16}, "most_limiting_step": "The face is still slowly filling with O, of which the doses remove less than they bring."}}, "r²SCAN+rVV10": {"outcomes": {"50 to 650 °C": "no growth of Mo, with solid MoO2 favoured"}, "°C": [100, 150, 200, 250, 300, 350, 400], "Mo in a cycle": [0, 0, 0, 0, 0, 0, 0], "Mo from the precursor alone": [0, 0, 0, 0.029, 0, 0, 0], "at_400_°C_where_the_cycles_give_no_growth": {"left_on_each_nm2": {"O*": 17}, "most_limiting_step": "The face is still slowly filling with O, of which the doses remove less than they bring."}}, "optB88-vdW": {"outcomes": {"50 to 225 °C": "no growth of Mo, with solid MoO2 favoured", "250 to 350 °C": "no growth of Mo, with solid MoO2 favoured; the precursor by itself deposits more if its residues can form MoO2", "375 to 650 °C": "no growth of Mo, with solid MoO2 favoured"}, "°C": [100, 150, 200, 250, 300, 350, 400], "Mo in a cycle": [0, 0, 0.014, 0, 0, 0, 0], "Mo from the precursor alone": [0, 0, 0.028, 0.027, 0, 0, 0], "the same if its residues can form solids": [0, 0.035, 0.023, 0.29, 1.1, 0.74, 0.0093], "still_changing_in_the_last_cycle": "200 °C", "earlier_cycles_that_did_grow_where_the_last_doesn't,_if_ten_or_more": {"225 °C": 13}, "at_400_°C_where_the_cycles_give_no_growth": {"left_on_each_nm2": {"O*": 17}, "most_limiting_step": "The face is still slowly filling with O, of which the doses remove less than they bring."}}, "RPBE": {"outcomes": {"50 to 500 °C": "no growth of Mo", "525 to 550 °C": "etching", "575 to 650 °C": "the equations couldn't be integrated"}, "°C": [100, 150, 200, 250, 300, 350, 400], "Mo in a cycle": [0, 0, 0, 0, 0, 0, 0], "Mo from the precursor alone": [0, 0, 0, 0, 0, 0, -0.0052], "at_400_°C_where_the_cycles_give_no_growth": {"left_on_each_nm2": {"MoO3*": 3.4, "O*": 2.8}}}, "rev-vdW-DF2, if every adsorbate crowds every other": {"50 to 225 °C": "no growth of Mo, with solid MoO2 favoured", "250 to 325 °C": "no growth of Mo, with solid MoO2 favoured; the precursor by itself deposits more if its residues can form MoO2", "350 to 650 °C": "no growth of Mo, with solid MoO2 favoured"}, "rev-vdW-DF2, if a metal atom can join or leave the film with one halogen, as at a kink": {"50 to 225 °C": "no growth of Mo, with solid MoO2 favoured", "250 to 325 °C": "no growth of Mo, with solid MoO2 favoured; the precursor by itself deposits more if its residues can form MoO2", "350 to 650 °C": "no growth of Mo, with solid MoO2 favoured"}}, "one_simulated_cycle": {"about": "Cycle 100 of rev-vdW-DF2's simulation at 400 °C, on each nm². Only the largest amounts are given.", "doses": [{"dose": "MoO2I2", "gases_given_off_less_taken_up": {}, "left_after_its_purge": {"O*": 16}}, {"dose": "HCOOH", "gases_given_off_less_taken_up": {"HCOOH(g)": -0.046, "CO2(g)": 0.046, "H2(g)": 0.046}, "left_after_its_purge": {"O*": 16}}]}, "simulated_window_up_to_400_°C": {"rev-vdW-DF2": "none", "r²SCAN+rVV10": "none", "optB88-vdW": "none", "RPBE": "none", "agreement": "No functional has one.", "rev-vdW-DF2, if every adsorbate crowds every other": "none", "rev-vdW-DF2, if a metal atom can join or leave the film with one halogen, as at a kink": "none"}}